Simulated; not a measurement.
{"formula": "CaSe4Br6", "space_group": "P-1", "property": "spin–orbit splittings at the band edges", "method": {"name": "r²SCAN with spin–orbit coupling", "program": "dft", "known_error": "In our tests on 11 semiconductors with no atom heavier than tellurium, r²SCAN's split-off energies were typically 5% under the measured ones (in Carrier and Wei, arXiv:cond-mat/0403409), while its gaps are usually too narrow, and its spin splittings have had only one test against measurement (Sakano et al., arXiv:1205.3005)."}, "notes": ["The bands, and so the gap, were made self-consistent with spin–orbit coupling, with no atom moved.", "The crystal has an inversion, which with time reversal keeps every level twofold, so no band's spins are split.", "Coordinates of k are in the reciprocal axes of the conventional cell.", "The remaining notes are on the crystal's structure and ground state.", "The gap of a halide in r²SCAN+rVV10 is typically 25 to 35% too narrow, by our tests."], "caution": "The crystal's structure or ground state is in some doubt; see the notes after the results.", "structure": {"cell": {"a": 6.583, "b": 7.034, "c": 8.155, "alpha": 81.2, "beta": 61.56, "gamma": 86.57}, "sites": [["Ca", "1a", 0, 0, 0], ["Se", "2i", 0.087, 0.5438, 0.66], ["Se", "2i", 0.2302, 0.6231, 0.3151], ["Br", "2i", 0.1229, 0.1383, 0.2612], ["Br", "2i", 0.2885, 0.6796, 0.9431], ["Br", "2i", 0.3612, 0.2218, 0.6424]], "relaxed_in": "r²SCAN+rVV10", "starting_structure": "a calculated one from the Alexandria database"}, "values": {"r²SCAN_gap_without_the_coupling_eV": 1.68, "r²SCAN_gap_with_the_coupling_eV": 1.66, "valence_top_at": "near k = (0.12, 0.17, 0.25)", "conduction_bottom_at": "near k = (0.31, −0.13, 0.4)", "valence_spin_splitting_meV": 0, "valence_spin_splitting_coefficient_α_eV_Å": 0, "conduction_spin_splitting_meV": 0, "conduction_spin_splitting_coefficient_α_eV_Å": 0}, "ground_state": {"method": "r²SCAN+rVV10", "program": "dft", "energy_above_hull_meV_per_atom": 44, "magnetic_order": "none"}, "notes_on_the_results": {"notes": ["Without the coupling, neither edge is a threefold level that lies clear of the other bands, so no split-off energy is given.", "The remaining notes are on the crystal's structure and ground state.", "The crystal's relaxation moved far from the starting structure."]}, "run_times": {"this_property": ["r²SCAN single point (11 atoms, 36 k-points): 13 s on 4 vCPUs (Intel Xeon).", "r²SCAN single point (11 atoms, 120 k-points): 17 s on 16 vCPUs (Intel Xeon).", "r²SCAN single point with band energies, 2 runs (11 atoms, 36 k-points): 12 s (bands at 141 k-points) and 15 s (bands at 60 k-points) on 16 vCPUs (Intel Xeon).", "r²SCAN single point with band energies (11 atoms, 36 k-points, bands at 30 k-points): 21 s on 4 vCPUs (Intel Xeon).", "r²SCAN+SOC single point with band energies (11 atoms, 36 k-points, with a search for the band edges over many further k-points): 12 s on 16 vCPUs (Intel Xeon).", "Together these used 17 vCPU-minutes."]}}